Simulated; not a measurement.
{"formula": "Rb2KInF6", "space_group": "P2_1/c", "property": "elastic stiffness", "method": {"name": "r²SCAN, from the stresses under strains of about 1% with the atoms relaxed, at 0 K", "program": "dft", "known_error": "In our tests of r²SCAN on semiconductors and insulators without moments, the bulk modulus was typically 6% from the measured one (167 crystals), and the shear modulus 4%, mostly too high (57)."}, "notes": ["The constants are the independent ones, in Voigt's notation, with x along a and y in the plane of a and b.", "The first three moduli are a polycrystal's, as Hill's means of Reuss's and Voigt's bounds, and they give the sound speeds and the Debye temperature. The hydrostatic bulk modulus is a single crystal's, in the limit of zero pressure. The minimum conductivity is Cahill's estimate of what vibrations alone would carry in the same solid fully disordered, at high temperature, and isn't the crystal's.", "An elastically stable crystal can still have unstable vibrations.", "The remaining notes are on the crystal's structure and ground state.", "The gap of a halide in r²SCAN is typically 25 to 35% too narrow, by our tests."], "values": {"bulk_modulus_GPa": 37.4, "shear_modulus_GPa": 13.3, "young_modulus_GPa": 35.7, "poisson_ratio": 0.34, "elastically_stable": true, "elastic_constants_GPa": {"C11": 50.8, "C12": 34.7, "C13": 27.6, "C22": 51.0, "C23": 22.6, "C33": 65.2, "C44": 13.1, "C55": 11.3, "C66": 19.6, "C15": -1.1, "C25": 1.9, "C35": -2.4, "C46": 2.4}, "density_g_per_cm3": 3.88, "hydrostatic_bulk_modulus_GPa": 37.4, "bulk_modulus_bounds_GPa": [37.4, 37.4], "shear_modulus_bounds_GPa": [12.4, 14.3], "universal_anisotropy_index": 0.77, "bulk_over_shear_modulus": 2.81, "young_moduli_along_x_y_z_GPa": [24.2, 26.3, 49.3], "linear_compressibilities_along_x_y_z_per_TPa": [8.07, 10.4, 8.35], "longitudinal_sound_speed_km_per_s": 3.77, "transverse_sound_speed_km_per_s": 1.85, "mean_sound_speed_km_per_s": 2.08, "debye_temperature_K": 233, "minimum_lattice_thermal_conductivity_W_per_m_K": 0.59}, "structure": {"cell": {"a": 6.389, "b": 6.48, "c": 11.075, "beta": 125.08}, "sites": [["Rb", "4e", 0.259, 0.0378, 0.75], ["K", "2a", 0, 0, 0], ["In", "2d", 0.5, 0, 0.5], ["F", "4e", 0.2035, 0.0247, 0.2772], ["F", "4e", 0.2754, 0.6875, 0.0354], ["F", "4e", 0.3599, 0.2404, 0.0432]], "relaxed_in": "r²SCAN", "starting_structure": "a measured one from the Crystallography Open Database"}, "ground_state": {"method": "r²SCAN", "program": "dft", "energy_above_hull_meV_per_atom": 0, "magnetic_order": "none"}, "run_times": {"this_property": ["r²SCAN relaxation in a fixed cell for the elastic constants, 9 runs (20 atoms, 60 k-points): from 13 s (3 steps) to 23 s (4 steps) on 16 vCPUs (AMD EPYC), summing to 2.8 min."]}}